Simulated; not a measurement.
{"material": "amorphous Al₇₈B₁₀Li₇Si₅ oxide", "family": "silicate glasses and oxynitrides", "design": {"base": "Al", "second": "Si", "second_percent": 5, "third": "Li", "third_percent": 7, "fourth": "B", "fourth_percent": 10, "nitrogen": 0}, "nominal_atomic_percent": {"Al": 31.77, "B": 4.07, "Li": 2.85, "O": 59.27, "Si": 2.04}, "method": "One cell of this glass, which learned potentials quenched from the melt and DFT then relaxed. One cell's values scatter about the glass's. Springs kept the hot anions from pairing. So fast a quench leaves more disorder than a real glass has, and the composition may really crystallise or unmix. VASP then calculated the cells in r²SCAN+rVV10 at one k-point, without spin. A cell counts as relaxed if no force is over 0.15 eV/Å. A learned potential proposes how the ions follow a strain or a field, and directions in which it slides are pinned. That can leave one cell's modulus a fifth too high. The moduli are Voigt's averages, an upper bound. Neighbours are counted within 1.32 times the cation's usual distance to its three nearest anions, and their means are over the cations. The mean bond length averages each kind of bond's median. The formation energy is from the elements' crystals and molecules, whose runs had their own cutoff and k-meshes, with no correction. The electrons' responses are plain r²SCAN's. The spectrum is of independent electrons on a finer mesh, with the empty bands raised by HSE06's shift. Tauc's line is fitted where α is 30,000 to 200,000 per cm, and no gap is given where it ends well below the cells' lowest transitions. The index is at 633 nm, from ε∞ in a finite field, with that spectrum's dispersion.", "check_against_measurements": {"summary": "Against measurements on dense films and bulk glasses of oxides and oxynitrides, this method's mean error, and its root-mean-square error in a change, were: density 1% low and 5% (45 cases); Young's modulus 18% low and 21% (29 cases); index 1% high and 3% (34 cases); dielectric constant κ 3% low and 37% (76 cases); Tauc gap 13% low and 23% (31 cases, and 1 with no value). Over amorphous materials of all sorts, they were 1% high and 2% for 50 bond lengths, and 1% high and 13% for 53 coordination numbers. No formation energy or thermal conductivity was compared.", "properties": {"density": {"bar": "met", "least_change_taken_as_resolved": "12%"}, "Young's modulus": {"bar": "missed, with an error in a change of 21% (23% among films), against a bar of 11% and 64% for predicting no change", "least_change_taken_as_resolved": "26%"}, "refractive index": {"bar": "missed, with an error in a change of 4.1% among films, against a bar of 3.5% and 19% for predicting no change", "least_change_taken_as_resolved": "7%"}, "dielectric constant κ": {"bar": "missed, with an error in a change of 37% (45% among films), against a bar of 15% and 90% for predicting no change", "least_change_taken_as_resolved": "45%"}, "Tauc gap": {"bar": "missed, with an error in a change of 23%, against a bar of 9% and 39% for predicting no change", "least_change_taken_as_resolved": "26%"}, "mean bond length": {"bar": "missed, with an error in a change of 2.7% among films, against a bar of 2% and 22% for predicting no change", "least_change_taken_as_resolved": "4%"}, "mean coordination number": {"bar": "missed, with an error in a change of 13% (15% among films), against a bar of 10% and 69% for predicting no change", "least_change_taken_as_resolved": "17%"}}}, "atoms_in_the_cell": {"Al": 31, "B": 4, "Li": 3, "O": 58, "Si": 2}, "density_g_per_cm3": 2.868, "youngs_modulus_gpa": 123.072, "mean_coordination": 4.375, "mean_bond_length_angstrom": 1.781, "formation_energy_ev_per_atom": -3.087, "static_dielectric_constant": 7.499, "refractive_index": 1.627, "tauc_gap_ev": 5.706, "bulk_modulus_gpa": 79.21, "shear_modulus_gpa": 49.584, "electronic_dielectric_constant": 2.611, "hse06_gap_between_levels_at_gamma_ev": 5.504, "failures": [], "structure_from_the_learned_potential": {"cubic_cell_side_angstrom": 10.312, "positions_angstrom": {"Al": [[5.458, 3.046, 4.046], [10.234, 4.543, 1.014], [2.468, 6.549, 1.639], [3.0, 3.527, 1.23], [4.677, 1.923, 6.166], [7.511, 1.275, 6.257], [3.99, 5.154, 6.242], [2.565, 3.269, 4.34], [5.01, 5.183, 0.201], [5.759, 2.296, 1.051], [6.038, 7.047, 2.741], [5.617, 8.682, 5.755], [6.371, 2.957, 8.59], [5.393, 10.228, 3.222], [2.741, 0.242, 7.967], [1.212, 4.769, 6.7], [1.226, 1.644, 0.104], [0.355, 0.754, 5.074], [8.956, 6.983, 9.629], [10.048, 9.35, 7.716], [1.492, 8.903, 9.798], [8.283, 1.125, 9.467], [2.985, 0.174, 4.55], [9.74, 9.911, 1.586], [7.312, 4.626, 2.445], [4.701, 8.426, 9.096], [0.908, 5.843, 3.794], [0.324, 2.037, 7.937], [7.01, 9.134, 0.742], [6.145, 6.228, 8.26], [7.176, 8.939, 7.967]], "B": [[3.44, 6.891, 3.943], [8.411, 0.679, 3.773], [3.559, 0.732, 1.76], [8.596, 7.462, 2.046]], "Li": [[1.07, 6.377, 9.086], [0.614, 8.397, 3.857], [3.347, 3.212, 8.556]], "O": [[9.184, 8.358, 6.526], [3.473, 9.608, 9.299], [7.75, 2.066, 7.821], [6.039, 8.744, 2.153], [2.144, 7.113, 3.455], [1.487, 9.331, 8.033], [1.237, 3.354, 0.682], [10.185, 8.155, 9.247], [6.253, 4.666, 9.099], [1.747, 1.787, 4.591], [4.98, 0.816, 1.614], [8.034, 7.62, 0.738], [2.806, 4.862, 7.467], [5.435, 8.041, 7.419], [10.082, 6.818, 4.591], [8.196, 5.883, 6.051], [6.356, 3.042, 2.503], [6.318, 7.321, 4.767], [0.952, 5.535, 2.095], [1.984, 1.704, 8.713], [3.176, 10.18, 2.695], [0.338, 6.229, 7.084], [5.73, 5.492, 6.623], [4.579, 3.354, 0.283], [4.269, 6.872, 2.875], [3.673, 6.512, 5.209], [9.604, 0.522, 3.074], [6.208, 9.253, 9.519], [9.842, 5.552, 9.964], [0.835, 10.225, 0.564], [2.135, 7.586, 0.336], [8.806, 1.161, 5.036], [0.067, 0.678, 6.87], [2.806, 1.604, 1.044], [3.295, 5.264, 0.793], [9.902, 1.839, 9.545], [8.512, 9.974, 8.449], [0.27, 3.437, 7.049], [9.66, 8.27, 2.289], [1.531, 4.626, 4.888], [6.098, 5.611, 1.547], [4.889, 2.45, 7.83], [8.267, 0.047, 0.723], [6.731, 9.933, 6.458], [7.144, 0.358, 3.501], [6.876, 2.07, 10.076], [1.4, 9.671, 4.828], [4.548, 9.301, 4.572], [3.485, 0.605, 6.426], [6.489, 4.773, 4.18], [3.468, 3.585, 2.918], [7.903, 6.642, 2.873], [8.865, 4.124, 1.961], [6.333, 2.365, 5.547], [4.548, 1.423, 4.217], [4.053, 3.563, 5.393], [7.631, 7.185, 8.447], [4.923, 6.729, 9.501]], "Si": [[6.762, 5.857, 5.356], [9.531, 6.852, 6.097]]}}, "structure_relaxed_by_dft": {"cubic_cell_side_angstrom": 10.296, "positions_angstrom": {"Al": [[5.427, 3.049, 4.028], [10.223, 4.531, 1.016], [2.484, 6.542, 1.641], [3.002, 3.52, 1.229], [4.678, 1.914, 6.154], [7.5, 1.288, 6.247], [3.979, 5.144, 6.235], [2.557, 3.27, 4.334], [5.004, 5.167, 0.197], [5.754, 2.275, 1.055], [6.027, 7.022, 2.739], [5.601, 8.672, 5.747], [6.371, 2.95, 8.58], [5.389, 10.206, 3.22], [2.739, 0.252, 7.953], [1.204, 4.775, 6.693], [1.225, 1.647, 0.097], [0.356, 0.754, 5.07], [8.944, 6.971, 9.602], [10.031, 9.336, 7.7], [1.499, 8.891, 9.771], [8.27, 1.122, 9.455], [2.981, 0.168, 4.54], [9.733, 9.893, 1.576], [7.304, 4.613, 2.449], [4.68, 8.414, 9.088], [0.901, 5.837, 3.783], [0.307, 2.045, 7.92], [6.994, 9.114, 0.744], [6.135, 6.221, 8.25], [7.162, 8.93, 7.955]], "B": [[3.432, 6.895, 3.945], [8.401, 0.675, 3.764], [3.543, 0.714, 1.746], [8.588, 7.435, 2.04]], "Li": [[1.102, 6.362, 9.09], [0.619, 8.387, 3.848], [3.342, 3.211, 8.553]], "O": [[9.152, 8.358, 6.507], [3.463, 9.61, 9.296], [7.748, 2.074, 7.808], [6.026, 8.719, 2.155], [2.136, 7.116, 3.451], [1.489, 9.32, 8.01], [1.241, 3.351, 0.683], [10.172, 8.145, 9.23], [6.243, 4.657, 9.085], [1.737, 1.791, 4.578], [4.972, 0.797, 1.614], [8.016, 7.601, 0.729], [2.797, 4.858, 7.465], [5.419, 8.029, 7.41], [10.057, 6.808, 4.578], [8.184, 5.862, 6.041], [6.351, 3.027, 2.501], [6.308, 7.314, 4.76], [0.966, 5.522, 2.089], [1.972, 1.71, 8.687], [3.144, 10.156, 2.686], [0.339, 6.238, 7.077], [5.714, 5.481, 6.619], [4.582, 3.338, 0.286], [4.257, 6.846, 2.864], [3.671, 6.506, 5.209], [9.6, 0.515, 3.067], [6.19, 9.242, 9.507], [9.825, 5.541, 9.952], [0.838, 10.212, 0.551], [2.146, 7.572, 0.326], [8.793, 1.162, 5.028], [0.059, 0.682, 6.862], [2.8, 1.603, 1.036], [3.292, 5.25, 0.785], [9.884, 1.845, 9.533], [8.496, 9.961, 8.439], [0.253, 3.449, 7.039], [9.653, 8.248, 2.273], [1.536, 4.631, 4.884], [6.089, 5.593, 1.545], [4.89, 2.435, 7.821], [8.253, 0.04, 0.722], [6.708, 9.933, 6.452], [7.136, 0.347, 3.487], [6.872, 2.063, 10.065], [1.401, 9.654, 4.836], [4.533, 9.269, 4.553], [3.482, 0.603, 6.411], [6.455, 4.774, 4.167], [3.486, 3.569, 2.919], [7.891, 6.619, 2.872], [8.862, 4.108, 1.974], [6.326, 2.375, 5.525], [4.542, 1.408, 4.21], [4.04, 3.553, 5.392], [7.621, 7.177, 8.422], [4.914, 6.718, 9.49]], "Si": [[6.745, 5.845, 5.354], [9.509, 6.849, 6.086]]}}, "run_times": ["melt and quench on the learned potential PET-MAD-S 1.6 (with VASP's single points, to correct its pressure), 6 runs (98 to 103 atoms): 3,442 to 3,613 s each on 4 vCPUs (Intel Xeon).", "r²SCAN+rVV10 relaxation in VASP, 6 runs (98 to 103 atoms): 218 to 301 s each on 16 vCPUs (AMD EPYC, Intel Xeon).", "r²SCAN response to a field in VASP, 4 runs (98 to 103 atoms): 403 to 810 s each on 16 vCPUs (AMD EPYC, Intel Xeon).", "r²SCAN+rVV10 force constants in VASP, 4 runs (98 to 103 atoms): 568 to 941 s each on 16 vCPUs (AMD EPYC).", "r²SCAN+rVV10 elastic constants in VASP, 6 runs (98 to 103 atoms): 676 to 1,007 s each on 16 vCPUs (AMD EPYC, Intel Xeon).", "HSE06 levels in VASP, 4 runs (98 to 103 atoms): 79 to 141 s each on 16 vCPUs (AMD EPYC, Intel Xeon).", "r²SCAN optical spectrum in VASP, 4 runs (98 to 103 atoms): 390 to 502 s each on 16 vCPUs (AMD EPYC)."]}